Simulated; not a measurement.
{"subject": "A step of wet etching: the Ga–O bond of Ga(OH)₂(H₂O)–OGa(OH)₂(H₂O), attacked in water by acetic acid, with 3 further water molecules", "context": "The cluster is a free molecule that stands for one site of Ga₂O₃, with no lattice to hold it. A metal starts with at most four neighbours here, fewer than it has in many solids, and so may react far more easily than its film. Its levels include its uptake of water, which is taken to be fast, so they aren't like for like with a nonmetal's. It can take up only the case's own few waters, which it shares with any second metal, so it may still have too few. The etchant is met in etchants and developers with acetic acid. Clusters and etchants are crossed systematically, so this needn't be a workable etch, and one step's rate isn't a film's etch rate.", "cluster_smiles": "[OH][Ga]([OH])(<-[OH2])[O:2][Ga:1]([OH])([OH])<-[OH2]", "etchant_smiles": "[OH:3]C(C)=O", "numbered_atoms": "1 is the centre, 2 leaves it, and 3 or an atom like it attacks. Protons on N, O, S and halogens are free to move, so the names are of the starting forms.", "total_charge": 0, "method": {"search": "A learned potential (OrbMol-v2), with a correction for the solvent that we fitted to DFT, searched at random for the complexes, intermediates and saddles, with protons passing directly or by way of the other molecules. It kept only paths on which the named etchant breaks the named bond, though a water may bind the centre too, and which leave the cluster's other bonds whole. So an attack by another of the molecules, on another bond or on a capping group may be faster. It also left out structures with a further bridge to a metal, which can be much lower. Most of that search ran on a quicker network that we taught to copy the potential, which then refined the lowest. A second search tried more of the waters on each metal, and other ways of sharing them and their protons, at the minima and saddles of the likelier paths, and a third did so again at those that then seemed to decide the barrier. DFT converged those that seemed clearly lower, and ωB97M-V chose among them. B3LYP-D4 binds each of a metal's ligands about 10 kJ/mol more weakly than ωB97M-V. That, and its liking for H₃O⁺, were then allowed for in choosing those forms, the paths and the side wells. All structures are closed shells, so no path by way of radicals, or of the solid's own electrons and holes, was searched.", "structures_and_vibrations": "B3LYP-D4 in PySCF, in a C-PCM continuum of water with SMD's radii (but at least 2 Å for metals), then converged the lowest candidates, followed each saddle downhill to both its ends by relaxations in short steps, and gave the vibrations, by differences of its forces. Its basis is def2-SVP on H to F, and def2-TZVP on heavier atoms without the main groups' f functions, with diffuse functions on N, chalcogens and halogens. Every structure, vibration and energy here is from DFT or beyond. ", "energies": "Final energies are single points by PySCF, in the def2-TZVPD basis with density fitting, in SMD's continuum of water at 25 °C, with SMD18's radii for Br and I and at least 2 Å for each metal. Elements past Kr have def2's scalar-relativistic core potentials, and there is no other relativity, no spin–orbit coupling and no counterpoise correction. The second continuum is C-PCM, with 1.2 times the van der Waals radii (1.32 Å for H, and at least 2.4 Å for metals) and no surface tensions. The values in a vacuum are on the same structures. There most ions with two or more negative charges don't bind their last electrons, which only the basis holds in. CCSD(T) is a composite estimate of its basis limit in a vacuum, with ωB97M-V's solvation energy added: Hartree–Fock in quadruple zeta, MP2's correlation extrapolated from triple and quadruple zeta (both by PySCF), and Psi4's DLPNO-CCSD(T) less its local MP2 in triple zeta, with its normal cut-offs, but for a tight one on pairs and looser ones on triples. The bases are jun-cc-pV(n+d)Z for H, B to F and Al to Cl, cc-pwCVnZ for the d block, and aug-cc-pwCVnZ less its highest diffuse shell for the heavier p block, with core potentials from Cu on. The d block's outer cores and the heavier p block's d shells are correlated, and other cores are frozen. On 14 small reactions of ours, the local approximation was 0.014 eV (0.6% of their mean size) from canonical CCSD(T) on average, and at most 0.04 eV (3%), and bound every complex a little too weakly.", "charges_and_bond_orders": "Charges, Wiberg's bond orders (both in intrinsic atomic orbitals) and frontier levels are ωB97M-V's in SMD. Atoms are numbered by their lines in that point's own structure, and angles are in degrees.", "free_energies": "A free energy adds to each method's energy the zero-point and thermal terms of a rigid rotor and harmonic oscillator, with Grimme's free-rotor entropy for soft modes, at 1 mol/L. Each state is the lowest arrangement that was found for it, with no symmetry number or entropy of conformers, so values are for one bond. Changes of conformer and of hydrogen bonds, the moves of protons away from an intermediate's centre or within the reactants' and products' complexes, and a metal's uptake of water are all taken to be fast.", "barriers_and_rates": "The barrier is the largest rise in free energy along the path, from the separate reactants, their complex, or any intermediate that is reached before that rise's top. B3LYP-D4, with estimated thermal terms, judges which minima off the path are so reached. But where such a minimum seemed deep enough to raise the barrier, and its way in lay within about 30 kJ/mol of that top, ωB97M-V at 25 °C settles it for all methods. Every method's barrier is along the path that is lowest by ωB97M-V, which needn't be its own lowest. Rates are Eyring's, with no tunnelling or recrossing. The continuum is that of pure water at 25 °C at every temperature, which is a rough stand-in for a hot or concentrated bath, and its own entropy is counted in the energy. Bringing molecules together costs a gas's entropy here, so a barrier from the separate reactants probably grows too fast with temperature, by roughly 15 kJ/mol in 100 K, and these rates give no reliable activation energy."}, "known_errors": "These calculations missed their check against measurements, in every method. On 31 measured rates of molecules in water, ωB97M-V's barriers are 13 kJ/mol (17%) off on average, which is over a hundredfold in rate. It orders 49 of 53 clearly different pairs of molecules' rates rightly, but its differences are about as far off as the measured ones are large. Against 19 etch rates of Si, Ge and their compounds, each taken as one site's barrier, it's 27 kJ/mol (30%) off, and orders only 16 of 21 clear pairs rightly, so it doesn't predict selectivities. Its 22 activation energies are 30 kJ/mol (51%) too low on average. No molecule tested an oxidation, fluoride's attack on Si, or any bond of Si or Ge but Si–O, and nothing tested HfO₂, ZrO₂, a low-k film or any III–V compound but AlN. For metals, ωB97M-V's barriers are 15 kJ/mol (29%) too low on average for eight exchanges on dissolved Al and Ga. Against nine etch rates of metals' oxides they are 44 (54%) too low, and order only 8 of 14 clear pairs rightly. In our own tests, three new searches in place of the one, with an earlier and less thorough way of following them up, moved 102 barriers by 4 kJ/mol (6%) on average, 13 of them by over 10, and by at most 26. Converging and vibrating the structures again in a triple-zeta basis on every atom moved 21 smaller cases' barriers by 1.2 kJ/mol (1.4%) on average, and by at most 4. The forces leave out the grid's response. Adding it, on a finer grid, moved 34 structures' free energies by 0.3 kJ/mol on average (0.4% of a typical barrier), and by at most 3.", "separate_reactants": {"about": "The zero of every level is the cluster alone at 1 mol/L, and the etchant together with its waters at 1 mol/L, each in the continuum. The cluster's form has OH(Ga) and OH(Ga)(Ga) in place of the named form's O(Ga)(Ga) and OH₂(Ga), since none was found that is clearly lower by ωB97M-V. Its metal has taken up no more water there, so the other levels include any that it then binds.", "cluster": {"centre": "Ga6", "centre's_charge": 1.41, "centre's_neighbours": [{"atoms": "Ga6–O5", "group": "OH(Ga), which leaves", "length_ang": 1.939, "bond_order": 0.45, "charge": -0.82, "hydrogen_bonds_accepted": 0}, {"atoms": "Ga6–O7", "group": "OH", "length_ang": 1.832, "bond_order": 0.71, "charge": -0.93, "hydrogen_bonds_accepted": 0, "angle_from_the_leaving_atom": 109}, {"atoms": "Ga6–O8", "group": "OH", "length_ang": 1.834, "bond_order": 0.71, "charge": -0.94, "hydrogen_bonds_accepted": 0, "angle_from_the_leaving_atom": 111}, {"atoms": "Ga6–O9", "group": "OH", "length_ang": 1.877, "bond_order": 0.58, "charge": -0.85, "hydrogen_bonds_accepted": 1, "angle_from_the_leaving_atom": 97}], "highest_filled_eV": -10.924, "lowest_empty_eV": 0.273}, "etchant_with_its_waters": {"molecules": "C₂H₄O₂ + 3 H₂O", "highest_filled_eV": -10.681}}, "mechanism": "binding first: the metal takes a new group, beside its waters or in place of one, and the bond breaks afterwards", "lowest_path_found": [{"point": "the reactants' complex", "molecules": "Ga₂H₁₁O₈⁺ + C₂H₃O₂⁻ + 2 H₂O", "free_energy_at_25_C_kJ_per_mol": {"ωB97M-V": -0.1, "PBE0-D3(BJ)": -2.8, "r²SCAN-D4": -14.7, "LC-ωPBE-D3(BJ)": 4.0, "ωB97M-V in C-PCM": -0.9}, "energy_without_thermal_terms_by_ωB97M-V_kJ_per_mol": -86.4, "centre": "Ga6", "centre's_charge": 1.37, "centre's_neighbours": [{"atoms": "Ga6–O5", "group": "OH(Ga), which leaves", "length_ang": 1.896, "bond_order": 0.52, "charge": -0.85, "hydrogen_bonds_accepted": 0}, {"atoms": "Ga6–O7", "group": "OH", "length_ang": 1.831, "bond_order": 0.73, "charge": -0.92, "hydrogen_bonds_accepted": 0, "angle_from_the_leaving_atom": 127}, {"atoms": "Ga6–O8", "group": "OH₂", "length_ang": 2.067, "bond_order": 0.36, "charge": -0.69, "hydrogen_bonds_accepted": 0, "angle_from_the_leaving_atom": 87}, {"atoms": "Ga6–O9", "group": "OH₂", "length_ang": 2.028, "bond_order": 0.4, "charge": -0.73, "hydrogen_bonds_accepted": 0, "angle_from_the_leaving_atom": 92}, {"atoms": "Ga6–O14", "group": "OH₂", "length_ang": 1.957, "bond_order": 0.45, "charge": -0.71, "hydrogen_bonds_accepted": 0, "angle_from_the_leaving_atom": 110}]}, {"point": "saddle 1", "what": "Between the two ends of its descents, Ga6–O13 forms and H24 moves from O10 to O7.", "unstable_mode_per_cm": "64i", "that_mode_mostly_changes": ["Ga6–O13"], "free_energy_at_25_C_kJ_per_mol": {"ωB97M-V": 4.4, "PBE0-D3(BJ)": 1.6, "r²SCAN-D4": -5.8, "LC-ωPBE-D3(BJ)": 8.1, "ωB97M-V in C-PCM": -2.4}, "energy_without_thermal_terms_by_ωB97M-V_kJ_per_mol": -75.2, "centre": "Ga6", "centre's_charge": 1.37, "centre's_neighbours": [{"atoms": "Ga6–O5", "group": "OH(Ga), which leaves", "length_ang": 1.905, "bond_order": 0.49, "charge": -0.81, "hydrogen_bonds_accepted": 0}, {"atoms": "Ga6–O7", "group": "OH", "length_ang": 1.839, "bond_order": 0.66, "charge": -0.87, "hydrogen_bonds_accepted": 1, "angle_from_the_leaving_atom": 114}, {"atoms": "Ga6–O8", "group": "OH₂", "length_ang": 1.966, "bond_order": 0.43, "charge": -0.72, "hydrogen_bonds_accepted": 0, "angle_from_the_leaving_atom": 94}, {"atoms": "Ga6–O9", "group": "OH", "length_ang": 1.819, "bond_order": 0.74, "charge": -0.92, "hydrogen_bonds_accepted": 0, "angle_from_the_leaving_atom": 118}, {"atoms": "Ga6–O13", "group": "O(C)", "length_ang": 2.79, "bond_order": 0.11, "charge": -0.59, "hydrogen_bonds_accepted": 0, "angle_from_the_leaving_atom": 69}], "other_changing_bonds": [{"atoms": "O7–H24", "length_ang": 1.506, "bond_order": 0.19}, {"atoms": "O10–H24", "length_ang": 1.038, "bond_order": 0.63}], "other_imaginary_modes_counted_as_real_per_cm": ["17i"]}, {"point": "intermediate 1", "what": "an intermediate with the bond whole, and a new group other than water on the metal", "molecules": "Ga₂C₂H₁₄O₁₀ + 2 H₂O", "free_energy_at_25_C_kJ_per_mol": {"ωB97M-V": -31.6, "PBE0-D3(BJ)": -22.1, "r²SCAN-D4": -40.5, "LC-ωPBE-D3(BJ)": -20.4, "ωB97M-V in C-PCM": -44.2}, "energy_without_thermal_terms_by_ωB97M-V_kJ_per_mol": -115.4, "centre": "Ga6", "centre's_charge": 1.29, "centre's_neighbours": [{"atoms": "Ga6–O5", "group": "OH(Ga), which leaves", "length_ang": 1.951, "bond_order": 0.45, "charge": -0.84, "hydrogen_bonds_accepted": 0}, {"atoms": "Ga6–O7", "group": "OH", "length_ang": 1.876, "bond_order": 0.64, "charge": -0.96, "hydrogen_bonds_accepted": 0, "angle_from_the_leaving_atom": 177}, {"atoms": "Ga6–O8", "group": "OH₂", "length_ang": 2.058, "bond_order": 0.36, "charge": -0.71, "hydrogen_bonds_accepted": 0, "angle_from_the_leaving_atom": 89}, {"atoms": "Ga6–O9", "group": "OH₂", "length_ang": 2.094, "bond_order": 0.34, "charge": -0.7, "hydrogen_bonds_accepted": 0, "angle_from_the_leaving_atom": 87}, {"atoms": "Ga6–O13", "group": "O(C)", "length_ang": 2.016, "bond_order": 0.42, "charge": -0.62, "hydrogen_bonds_accepted": 0, "angle_from_the_leaving_atom": 91}, {"atoms": "Ga6–O15", "group": "OH₂", "length_ang": 2.073, "bond_order": 0.34, "charge": -0.7, "hydrogen_bonds_accepted": 0, "angle_from_the_leaving_atom": 86}]}, {"point": "saddle 2", "what": "Between the two ends of its descents, Ga6–O5 breaks.", "unstable_mode_per_cm": "80i", "that_mode_mostly_changes": ["O5–Ga6"], "free_energy_at_25_C_kJ_per_mol": {"ωB97M-V": 22.8, "PBE0-D3(BJ)": 15.7, "r²SCAN-D4": 7.6, "LC-ωPBE-D3(BJ)": 24.8, "ωB97M-V in C-PCM": 13.9}, "energy_without_thermal_terms_by_ωB97M-V_kJ_per_mol": -53.8, "centre": "Ga6", "centre's_charge": 1.38, "centre's_neighbours": [{"atoms": "Ga6–O5", "group": "OH(Ga), which leaves", "length_ang": 2.916, "bond_order": 0.09, "charge": -0.85, "hydrogen_bonds_accepted": 1}, {"atoms": "Ga6–O7", "group": "OH", "length_ang": 1.818, "bond_order": 0.74, "charge": -0.91, "hydrogen_bonds_accepted": 0, "angle_from_the_leaving_atom": 70}, {"atoms": "Ga6–O8", "group": "OH₂", "length_ang": 1.893, "bond_order": 0.53, "charge": -0.73, "hydrogen_bonds_accepted": 0, "angle_from_the_leaving_atom": 84}, {"atoms": "Ga6–O9", "group": "OH₂", "length_ang": 1.902, "bond_order": 0.51, "charge": -0.73, "hydrogen_bonds_accepted": 0, "angle_from_the_leaving_atom": 77}, {"atoms": "Ga6–O10", "group": "O(C)", "length_ang": 1.902, "bond_order": 0.53, "charge": -0.64, "hydrogen_bonds_accepted": 0, "angle_from_the_leaving_atom": 172}]}, {"point": "the products' complex", "molecules": "GaC₂H₇O₅ + GaH₅O₄ + 3 H₂O", "free_energy_at_25_C_kJ_per_mol": {"ωB97M-V": -7.7, "PBE0-D3(BJ)": -14.4, "r²SCAN-D4": -19.7, "LC-ωPBE-D3(BJ)": -6.7, "ωB97M-V in C-PCM": -12.8}, "energy_without_thermal_terms_by_ωB97M-V_kJ_per_mol": -82.6, "centre": "Ga6", "centre's_charge": 1.37, "centre's_neighbours": [{"atoms": "Ga6–O5", "group": "OH(Ga), which leaves", "length_ang": 3.739, "bond_order": 0, "charge": -0.87, "hydrogen_bonds_accepted": 1}, {"atoms": "Ga6–O7", "group": "OH₂", "length_ang": 1.911, "bond_order": 0.5, "charge": -0.73, "hydrogen_bonds_accepted": 0}, {"atoms": "Ga6–O8", "group": "OH", "length_ang": 1.853, "bond_order": 0.62, "charge": -0.86, "hydrogen_bonds_accepted": 1}, {"atoms": "Ga6–O9", "group": "OH", "length_ang": 1.827, "bond_order": 0.73, "charge": -0.92, "hydrogen_bonds_accepted": 0}, {"atoms": "Ga6–O10", "group": "O(C)", "length_ang": 1.916, "bond_order": 0.47, "charge": -0.65, "hydrogen_bonds_accepted": 1}]}], "barrier": {"at_25_C_kJ_per_mol": {"ωB97M-V": 54.4, "PBE0-D3(BJ)": 37.8, "r²SCAN-D4": 48.1, "LC-ωPBE-D3(BJ)": 45.2, "ωB97M-V in C-PCM": 58.0}, "range_over_the_methods_kJ_per_mol": 20.2, "that_range_as_percent_of_ωB97M-V's_barrier": 37, "by_ωB97M-V_it_runs": "from intermediate 1 to saddle 2", "its_parts_by_ωB97M-V_kJ_per_mol": {"energy_in_a_vacuum": 62.3, "the_continuum": -0.7, "zero_point_energy": -8.8, "thermal_enthalpy": -1.9, "minus_T_times_entropy": 3.4}, "the_same_rise_by_the_structures'_B3LYP-D4_kJ_per_mol": 38.1}, "rates": [{"celsius": 25, "barrier_by_ωB97M-V_kJ_per_mol": 54.4, "log10_of_the_rate_per_second_with_1_mol_per_L_of_etchant": {"ωB97M-V": 3.3, "PBE0-D3(BJ)": 6.2, "r²SCAN-D4": 4.4, "LC-ωPBE-D3(BJ)": 4.9, "ωB97M-V in C-PCM": 2.6}}, {"celsius": 80, "barrier_by_ωB97M-V_kJ_per_mol": 55.4, "log10_of_the_rate_per_second_with_1_mol_per_L_of_etchant": {"ωB97M-V": 4.7, "PBE0-D3(BJ)": 7.1, "r²SCAN-D4": 5.6, "LC-ωPBE-D3(BJ)": 6.0, "ωB97M-V in C-PCM": 4.1}}], "other_minima": [{"point": "intermediate 2", "what": "an intermediate with the bond whole, and a new group other than water on the metal", "molecules": "Ga₂C₂H₁₂O₉ + 3 H₂O", "free_energy_at_25_C_kJ_per_mol": {"ωB97M-V": -18.9, "PBE0-D3(BJ)": -11.4, "r²SCAN-D4": -29.0, "LC-ωPBE-D3(BJ)": -8.4, "ωB97M-V in C-PCM": -30.8}, "energy_without_thermal_terms_by_ωB97M-V_kJ_per_mol": -102.3, "centre": "Ga6", "centre's_charge": 1.3, "centre's_neighbours": [{"atoms": "Ga6–O5", "group": "OH(Ga), which leaves", "length_ang": 1.97, "bond_order": 0.43, "charge": -0.82, "hydrogen_bonds_accepted": 0}, {"atoms": "Ga6–O7", "group": "OH", "length_ang": 1.904, "bond_order": 0.59, "charge": -0.9, "hydrogen_bonds_accepted": 1, "angle_from_the_leaving_atom": 91}, {"atoms": "Ga6–O8", "group": "OH₂", "length_ang": 2.01, "bond_order": 0.4, "charge": -0.71, "hydrogen_bonds_accepted": 0, "angle_from_the_leaving_atom": 98}, {"atoms": "Ga6–O9", "group": "OH₂", "length_ang": 2.021, "bond_order": 0.4, "charge": -0.71, "hydrogen_bonds_accepted": 0, "angle_from_the_leaving_atom": 89}, {"atoms": "Ga6–O10", "group": "O(C)", "length_ang": 2.122, "bond_order": 0.32, "charge": -0.62, "hydrogen_bonds_accepted": 0, "angle_from_the_leaving_atom": 163}, {"atoms": "Ga6–O13", "group": "O(C)", "length_ang": 2.092, "bond_order": 0.34, "charge": -0.62, "hydrogen_bonds_accepted": 0, "angle_from_the_leaving_atom": 101}]}], "ways_into_side_wells": [{"from": "intermediate 1", "to": "intermediate 2", "point": "saddle 3", "what": "Between the two ends of its descents, Ga6–O10 forms.", "unstable_mode_per_cm": "79i", "that_mode_mostly_changes": ["Ga6–O10"], "free_energy_at_25_C_kJ_per_mol": {"ωB97M-V": -6.6, "PBE0-D3(BJ)": 11.7, "r²SCAN-D4": -12.0, "LC-ωPBE-D3(BJ)": 9.5, "ωB97M-V in C-PCM": -17.8}, "energy_without_thermal_terms_by_ωB97M-V_kJ_per_mol": -91.3, "centre": "Ga6", "centre's_charge": 1.29, "centre's_neighbours": [{"atoms": "Ga6–O5", "group": "OH(Ga), which leaves", "length_ang": 1.921, "bond_order": 0.48, "charge": -0.81, "hydrogen_bonds_accepted": 0}, {"atoms": "Ga6–O7", "group": "OH₂", "length_ang": 2.072, "bond_order": 0.35, "charge": -0.7, "hydrogen_bonds_accepted": 0, "angle_from_the_leaving_atom": 89}, {"atoms": "Ga6–O8", "group": "OH", "length_ang": 1.855, "bond_order": 0.66, "charge": -0.96, "hydrogen_bonds_accepted": 0, "angle_from_the_leaving_atom": 109}, {"atoms": "Ga6–O9", "group": "OH₂", "length_ang": 2.069, "bond_order": 0.36, "charge": -0.72, "hydrogen_bonds_accepted": 0, "angle_from_the_leaving_atom": 86}, {"atoms": "Ga6–O10", "group": "O(C)", "length_ang": 2.458, "bond_order": 0.18, "charge": -0.62, "hydrogen_bonds_accepted": 0, "angle_from_the_leaving_atom": 87}, {"atoms": "Ga6–O13", "group": "O(C)", "length_ang": 1.961, "bond_order": 0.45, "charge": -0.64, "hydrogen_bonds_accepted": 0, "angle_from_the_leaving_atom": 145}]}], "net_reaction": {"about": "That bond's reaction with the neutral reagent, between separate molecules in the continuum with no explicit water, each at 1 mol/L but for water, which is pure. The form of [OH][Ga]([OH])(<-[OH2])[O][Ga]([OH])([OH])<-[OH2] that is used has OH(Ga) and OH(Ga)(Ga) in place of the named form's O(Ga)(Ga) and OH₂(Ga), since none was found that is clearly lower by ωB97M-V. Against eight measured equilibria, ωB97M-V's net reactions are 28 kJ/mol (109%) too favourable for the four in which HF replaces a borate's OH, and 6 (47%) off on average for the rest.", "smiles": "CC(=O)O + [OH][Ga]([OH])(<-[OH2])[O][Ga]([OH])([OH])<-[OH2] >> CC(=O)[O][Ga]([OH])([OH])<-[OH2] + [OH][Ga]([OH])([OH])<-[OH2]", "free_energy_at_25_C_kJ_per_mol": {"ωB97M-V": 22.5, "PBE0-D3(BJ)": 24.6, "r²SCAN-D4": 25.2, "LC-ωPBE-D3(BJ)": 25.3, "CCSD(T)": 22.4, "ωB97M-V in C-PCM": 27.3}, "energy_without_thermal_terms_by_ωB97M-V_kJ_per_mol": 28.3}, "other_saddles_or_held_points": {"about": "These are the structures' own B3LYP-D4 energies, with no thermal terms, above the reactants' complex. None is on the paths above.", "list": [{"between": ["intermediate 2", "an intermediate with the bond whole, and a new group other than water on the metal"], "is_a_saddle": true, "energy_kJ_per_mol": 39.9, "changing_bonds_ang": ["O–H 1.16", "O–H 1.10", "O–H 1.28", "O–H 1.37"]}, {"between": ["the products' complex", "intermediate 2"], "is_a_saddle": true, "energy_kJ_per_mol": 45.2, "changing_bonds_ang": ["O–Ga 2.87", "Ga–O 2.91"]}, {"between": ["an intermediate with the bond whole, and a new group other than water on the metal", "an intermediate with the bond whole, and a new group other than water on the metal"], "is_a_saddle": true, "energy_kJ_per_mol": 48.8, "changing_bonds_ang": ["Ga–O 3.61"]}]}, "starts_in_the_search": 9524, "series": ["M(OH)₂(H₂O)–OM(OH)₂(H₂O), in which what changes is the element M", "Ga(OH)₂(H₂O) bound to a metal through O, in which what changes is the group that leaves", "Ga(OH)₂(H₂O)–OGa(OH)₂(H₂O) with each etchant"], "structures_ang": {"the separate cluster": ["O 1.829 2.489 -0.461", "Ga 1.471 0.730 -0.141", "O 2.714 -0.422 0.533", "O 0.746 0.030 -1.801", "O -0.100 0.501 0.913", "Ga -1.628 -0.670 0.683", "O -3.132 0.210 1.251", "O -1.444 -2.190 1.691", "O -1.469 -0.899 -1.173", "H 2.620 2.787 0.013", "H 3.601 -0.238 0.189", "H -0.212 -0.399 -1.641", "H 0.670 0.684 -2.516", "H -3.333 0.975 0.692", "H -0.655 -2.691 1.438", "H -0.054 0.915 1.790", "H -1.624 -1.813 -1.457"], "the reactants' complex": ["O 0.266 -1.052 -2.931", "Ga 0.830 0.413 -1.905", "O 0.919 2.031 -2.765", "O 2.446 0.023 -1.082", "O -0.528 0.398 -0.570", "Ga -1.204 -1.124 0.335", "O -2.910 -1.363 0.956", "O -1.813 -1.800 -1.521", "O -0.448 -0.491 2.108", "O -1.132 1.883 2.700", "C -0.899 2.821 1.877", "C -1.067 4.246 2.365", "O -0.507 2.635 0.688", "O 0.147 -2.540 0.387", "O 2.130 -1.065 1.314", "O 0.956 -3.435 -1.923", "H 0.251 -0.879 -3.884", "H 0.073 2.268 -3.174", "H 3.045 0.784 -1.096", "H -0.511 1.244 0.002", "H -2.959 -1.176 1.905", "H -1.989 -2.753 -1.580", "H -0.724 0.481 2.326", "H 0.534 -0.507 2.068", "H -1.111 -1.589 -2.210", "H -1.217 4.941 1.529", "H -1.900 4.319 3.078", "H -0.145 4.537 2.897", "H 0.988 -2.172 0.787", "H 0.426 -2.935 -0.506", "H 2.342 -0.618 0.440", "H 2.967 -1.359 1.699", "H 0.829 -2.585 -2.422", "H 1.914 -3.581 -1.893"], "saddle 1": ["O -2.642 1.427 -0.295", "Ga -1.666 0.432 -1.500", "O -1.841 -1.415 -1.502", "O -1.659 0.894 -3.289", "O 0.134 0.691 -0.847", "Ga 1.419 -0.704 -0.660", "O 1.209 -1.731 0.851", "O 0.659 -1.802 -2.102", "O 3.148 -0.333 -1.085", "O 1.638 -0.275 2.891", "C 1.772 0.968 2.480", "C 1.905 1.978 3.582", "O 1.771 1.267 1.283", "O -2.034 0.385 2.134", "O -1.511 -2.098 1.187", "O 0.561 -0.323 -4.265", "H -3.589 1.445 -0.498", "H -1.874 -1.750 -0.579", "H -0.344 -1.840 -1.924", "H -1.672 1.852 -3.428", "H 0.262 -1.983 0.970", "H 0.716 -1.319 -2.990", "H 3.215 0.149 -1.923", "H 1.487 -0.902 2.077", "H 0.240 1.315 -0.107", "H 2.183 2.959 3.178", "H 2.647 1.640 4.320", "H 0.935 2.057 4.101", "H -1.209 0.812 2.410", "H -2.282 0.827 1.279", "H -1.930 -2.783 1.729", "H -1.726 -1.229 1.620", "H 0.348 -0.779 -5.093", "H -0.269 0.165 -4.006"], "intermediate 1": ["O -3.399 0.245 -0.337", "Ga -1.941 0.086 -1.466", "O -1.788 -1.664 -2.078", "O -1.788 1.246 -2.904", "O -0.386 0.286 -0.412", "Ga 1.114 -0.863 0.071", "O 2.541 -2.021 0.450", "O 0.680 -2.070 -1.538", "O -0.249 -1.965 1.216", "O -0.238 1.615 1.861", "C 0.890 1.221 2.246", "C 1.516 1.798 3.492", "O 1.571 0.316 1.642", "O -2.269 -0.446 2.065", "O 2.240 0.344 -1.183", "O 0.911 1.346 -3.253", "H -3.739 1.152 -0.296", "H -2.058 -1.762 -3.004", "H 0.872 -3.000 -1.344", "H -2.149 2.125 -2.714", "H 3.002 -1.728 1.249", "H -0.297 -2.017 -1.822", "H -1.031 -1.432 1.557", "H 0.157 -2.389 1.988", "H -0.502 0.892 0.368", "H 2.564 2.071 3.296", "H 1.520 1.020 4.273", "H 0.957 2.669 3.853", "H -1.713 0.338 2.231", "H -2.760 -0.207 1.236", "H 3.027 -0.105 -1.531", "H 1.733 0.697 -1.978", "H -0.080 1.336 -3.157", "H 1.091 0.868 -4.077"], "saddle 2": ["O -3.178 -1.178 -0.035", "Ga -2.851 -0.123 -1.532", "O -1.499 -0.832 -2.641", "O -4.325 0.166 -2.609", "O -2.010 1.377 -0.825", "Ga 0.814 0.954 -0.237", "O 0.593 2.580 -1.022", "O 0.611 -0.555 -1.362", "O -0.037 0.653 1.437", "O 2.661 0.924 0.219", "C 3.310 0.086 0.976", "C 4.729 0.492 1.279", "O 2.821 -0.961 1.425", "O -2.108 2.208 1.649", "O 1.101 -2.614 0.189", "O -1.113 -1.641 1.563", "H -3.763 -1.925 -0.226", "H -1.645 -1.751 -2.909", "H 0.785 -1.419 -0.879", "H -5.097 0.432 -2.087", "H 1.452 3.018 -1.125", "H -0.282 -0.682 -1.928", "H -0.465 -0.292 1.517", "H -0.787 1.310 1.627", "H -1.792 2.044 -1.492", "H 5.273 0.652 0.336", "H 5.237 -0.270 1.882", "H 4.722 1.452 1.818", "H -1.906 3.154 1.702", "H -2.207 2.004 0.672", "H 1.534 -3.430 -0.104", "H 1.779 -2.092 0.689", "H -1.896 -1.541 0.945", "H -0.461 -2.197 1.087"], "the products' complex": ["O -1.441 -3.419 -0.132", "Ga -2.026 -1.679 -0.339", "O -0.937 -0.859 -1.716", "O -3.706 -1.397 -1.028", "O -1.638 -0.855 1.278", "Ga 1.971 -0.292 0.483", "O 0.826 -1.208 1.709", "O 1.561 -1.035 -1.164", "O 3.631 -0.542 1.204", "O 1.269 1.486 0.612", "C 1.932 2.327 -0.151", "C 1.417 3.738 -0.168", "O 2.901 1.946 -0.815", "O -1.439 1.884 0.873", "O 0.815 -3.769 1.235", "O -1.573 1.686 -1.848", "H -1.605 -3.971 -0.911", "H 0.069 -0.917 -1.532", "H -0.036 -3.731 0.711", "H -4.398 -1.666 -0.407", "H 0.902 -2.214 1.614", "H -2.470 1.806 -2.197", "H 4.318 -0.103 0.681", "H -0.191 -1.021 1.569", "H -1.748 0.119 1.217", "H 0.462 3.751 -0.717", "H 2.130 4.406 -0.665", "H 1.213 4.081 0.856", "H -1.695 2.639 1.423", "H -0.456 1.834 0.914", "H 0.628 -4.337 1.997", "H 2.120 -0.685 -1.874", "H -1.639 1.881 -0.881", "H -1.167 0.117 -1.832"], "intermediate 2": ["O -3.433 -0.246 0.674", "Ga -2.518 -0.252 -0.935", "O -1.652 -1.871 -1.294", "O -3.453 0.301 -2.418", "O -1.072 0.956 -0.607", "Ga 0.809 0.513 -0.227", "O 1.401 1.517 -1.732", "O 0.903 -1.243 -1.202", "O 0.192 -0.546 1.380", "O 2.738 0.438 0.655", "C 2.456 1.467 1.347", "C 3.418 2.032 2.343", "O 1.300 1.981 1.180", "O 2.014 -0.364 -3.479", "O -0.890 -2.966 1.035", "O -1.833 0.600 2.631", "H -3.925 -1.066 0.831", "H -2.029 -2.356 -2.043", "H -0.030 -1.592 -1.339", "H -4.181 0.894 -2.179", "H 2.125 2.119 -1.511", "H 1.295 -1.103 -2.108", "H -0.140 -1.478 1.235", "H -0.527 -0.086 1.908", "H -1.083 1.691 -1.241", "H 3.192 1.578 3.323", "H 3.288 3.119 2.433", "H 4.451 1.781 2.075", "H 1.834 0.473 -2.957", "H 1.412 -0.331 -4.238", "H -0.246 -3.674 0.880", "H -1.245 -2.733 0.139", "H -2.059 0.175 3.472", "H -2.508 0.270 1.972"], "saddle 3": ["O -0.591 -1.391 2.708", "Ga -2.053 -0.564 -0.546", "O -2.735 -0.760 1.182", "O -0.902 -1.921 -1.149", "O -0.542 0.545 0.114", "Ga 1.309 0.244 -0.302", "O 1.452 2.198 -0.978", "O 1.451 -0.436 -2.022", "O 1.050 -1.602 0.596", "O 1.832 1.147 1.924", "C 2.988 0.868 1.546", "C 4.209 1.085 2.389", "O 3.149 0.361 0.365", "O -2.572 0.800 -1.704", "O -0.713 2.592 -2.431", "O -3.814 -1.731 -1.292", "H -1.432 -1.205 2.203", "H -3.520 -1.325 1.229", "H 0.640 2.402 -1.543", "H -1.373 -2.725 -1.408", "H 1.479 2.872 -0.279", "H 0.718 -1.066 -2.135", "H 0.371 -1.997 -0.024", "H 0.544 -1.523 1.455", "H -0.776 1.484 0.131", "H 4.924 1.716 1.840", "H 4.698 0.114 2.568", "H 3.950 1.553 3.346", "H -3.370 0.619 -2.220", "H -0.745 -2.232 3.163", "H -0.524 2.468 -3.374", "H -1.413 1.914 -2.209", "H -3.897 -2.613 -0.892", "H -3.793 -1.890 -2.250"]}, "run_times": ["search by a learned potential (OrbMol-v2) plus a model of solvation (34 atoms): 1,364 s on 32 vCPUs (AMD EPYC).", "convergence of saddles, with the descents to their ends, by B3LYP-D4 in C-PCM water, in PySCF, 9 runs (34 atoms): 729 to 3,906 s each on 16 vCPUs (AMD EPYC, Intel Xeon).", "relaxation of the lowest candidates by B3LYP-D4 in C-PCM water, in PySCF, 6 runs (34 atoms): 322 to 1,014 s each on 16 vCPUs (AMD EPYC, Intel Xeon).", "search by a learned potential (OrbMol-v2) plus a model of solvation, 9 runs (15 to 34 atoms): 89 to 1,599 s each on 16 vCPUs (AMD EPYC, Intel Xeon).", "vibrations by B3LYP-D4 in C-PCM water, in PySCF, 10 runs (34 atoms): 1,270 to 2,530 s each on 32 vCPUs (AMD EPYC, Intel Xeon).", "def2-TZVPD single points in PySCF, in four functionals in SMD water, and in ωB97M-V also in C-PCM and a vacuum, 11 runs (34 atoms): 1,149 to 2,230 s each on 8 vCPUs (AMD EPYC, Intel Xeon).", "relaxation of the lowest candidates by B3LYP-D4 in C-PCM water, in PySCF, 2 runs (17 atoms): 190 to 328 s each on 8 vCPUs (Intel Xeon).", "vibrations by B3LYP-D4 in C-PCM water, in PySCF, 5 runs (15 to 17 atoms): 131 to 353 s each on 16 vCPUs (AMD EPYC, Intel Xeon).", "def2-TZVPD single points in PySCF, in four functionals in SMD water, and in ωB97M-V also in C-PCM and a vacuum, 7 runs (8 to 17 atoms): 44 to 477 s each on 4 vCPUs (AMD EPYC).", "relaxation of the lowest candidates by B3LYP-D4 in C-PCM water, in PySCF, 5 runs (8 to 17 atoms): 30 to 272 s each on 4 vCPUs (AMD EPYC).", "search by a learned potential (OrbMol-v2) plus a model of solvation, 2 runs (8 to 10 atoms): 22 to 220 s each on 4 vCPUs (AMD EPYC).", "vibrations by B3LYP-D4 in C-PCM water, in PySCF, 2 runs (8 to 10 atoms): 50 to 166 s each on 4 vCPUs (AMD EPYC)."]}